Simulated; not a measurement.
{"formula": "ZnGa2O4", "space_group": "Fd-3m", "property": "relaxed structure and ground state", "method": {"name": "PBEsol", "program": "dft", "in_general": "The crystal is relaxed with density functional theory in a plane-wave PAW code, using PBEsol, a GGA functional, with spin. DFT starts from a learned potential's guess (PET-MAD or PET-OMat) where that lies near the starting structure, and from the starting structure too where the guess goes far. A few collinear magnetic orders are tried wherever a moment survives, and the relaxation keeps the starting symmetry unless such an order lowers it. All this is at 0 K, for perfectly ordered crystals, without zero-point energy, spin–orbit coupling, a Hubbard U or long-range dispersion forces."}, "structure": {"origin_choice": 2, "cell": {"a": 8.339}, "sites": [["Zn", "8a", 0.125, 0.125, 0.125], ["Ga", "16d", 0.5, 0.5, 0.5], ["O", "32e", 0.2613, 0.2613, 0.2613]], "relaxed_in": "PBEsol", "starting_structure": "a calculated one from the Materials Project", "before_relaxation": {"space_group": "Fd-3m", "origin_choice": 2, "cell": {"a": 8.342}, "sites": [["Zn", "8a", 0.125, 0.125, 0.125], ["Ga", "16d", 0.5, 0.5, 0.5], ["O", "32e", 0.2615, 0.2615, 0.2615]]}}, "values": {"volume_Å3_per_atom": 10.36, "density_g_per_cm3": 6.16, "formation_energy_eV_per_atom": -1.86, "band_gap_eV": 2.5, "least_direct_gap_eV": 2.7, "magnetic_order": "none"}, "notes_on_the_results": {"notes": ["Relaxed ZnGa₂O₄: space group Fd-3m, 14 atoms in the primitive cell, 10.36 Å³ per atom, 6.16 g/cm³", "Neighbours: Zn has 4 O at 1.97 Å [ZnO₄ tetrahedron]. Ga has 6 O at 1.99 Å [GaO₆ octahedron, angles 84 to 96°]. O has 1 Zn at 1.97 Å and 3 Ga at 1.99 Å. The shortest Ga–Ga distance is 2.95 Å, Zn–Ga 3.46 Å and Zn–Zn 3.61 Å.", "Formation energy: −1.860 eV per atom, from hcp Zn (space group P6_3/mmc), α-Ga (space group Cmce) and O₂ molecules.", "Magnetism: no moments survive from a start with parallel spins.", "Band gap (PBEsol): 2.50 eV, indirect, from a point near k = (0.56, 0.56, 0) to Γ. The least direct gap is 2.70 eV, at Γ. Here k is in the reciprocal axes of the conventional cell."]}, "run_times": {"this_calculation": ["PBEsol single point, 2 runs (14 atoms): 4 s (4×4×4 k-mesh, spin-polarised) and 4 s (7×7×7 k-mesh) on 4 vCPUs.", "PBEsol relaxation (14 atoms, 4×4×4 k-mesh, 4 steps): 4 s on 4 vCPUs (AMD EPYC).", "PBEsol single point with band energies, 2 runs (14 atoms, 4×4×4 k-mesh): 3 s (bands at 9 k-points) and 5 s (bands at 33 k-points) on 4 vCPUs (Intel Xeon).", "Together these used 80 vCPU-seconds."]}}